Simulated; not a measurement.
{"material": "amorphous SiO₂/largely crystalline HfO₂ with an oxide layer of 75% Pm and 25% Ce", "family": "dipole layers between amorphous silica and largely crystalline hafnia", "design": {"dopant": "Ce", "codopant": "Pm", "share": 75}, "added_cations_1e14_per_cm2": {"Ce": 1.81, "Pm": 5.44}, "method": "Learned potentials made this structure. NEP89 quenched the two films, and PET-MAD relaxed them, and then, with every mass set to 25 u, melted the middle of the stack at 5000 K, held it at 3200 K for 4.5 ps, cooled it to 1400 K in 9 ps and then to 100 K, and relaxed it. r²SCAN in our DFT code at 500 eV (PAW, Γ point, dipole correction) then relaxed it for up to 12 steps, towards 0.12 eV/Å. Atoms tagged 0 stayed where the potentials put them, and those tagged 2 moved as one body. The undoped stacks' and crystalline oxides' values were calculated beforehand in our DFT code, with the same PAW files. A threshold shift is the vacuum step of a blank, which is the same stack with a layer of HfO₂, less this stack's. The learned potential is poor for open 4f shells, so it melted La in place of Pm, and only the DFT relaxation tells the two apart. There Pm is trivalent, with its 4f electrons held in the core, so their levels are left out of the gap.", "check_against_measurements": {"summary": "This method missed its check against measured shifts twice. At first, against the stack with no layer, only three of La, Al, Y, Mg and Sc had the right sign, where four were asked. The blank was brought in after that, and Ti, Ta, Sr and three lanthanides were tried, the last with Y standing in for them in the melt. Differences between layers were then 0.32 V off (root mean square), where 0.25 was allowed and predicting no change gives 0.44. Against the blank, ten of the 11 shifts were too negative, and two of the three measured as positive weren't reproduced. The most negative shift was about twice the largest reported for it, and for the four new elements with negative measured shifts, differences were no better than predicting none. So the check supports a large change's direction, and not its size. Most measured doses are unknown, and two values are inferred from abstracts. The other elements, and the gap, thickness and energy, are unchecked.", "properties": {"threshold shift": {"bar": "missed, with differences between layers 0.32 V off, where 0.25 was allowed and predicting no change gives 0.44, and two of three measured positive shifts not reproduced", "least_change_taken_as_resolved": "0.75 V"}}}, "limits": "There is no silicon channel, gate metal or fixed charge, and the layer was put at the interface by hand. The potentials have no explicit long-range electrostatics. PET-MAD's energies favour large dipoles more than r²SCAN's do, so it probably exaggerates differences between layers. The slab's free faces can set its gap. The melt's height is fixed by an assumed volume for each oxide, which the added thickness mostly repeats.", "caution": "Some of these results are doubtful; see the notes after them.", "zero_of_the_shifts": "The blank only adds HfO₂ to HfO₂, which should shift nothing, yet its vacuum step lies 0.26 ± 0.05 V from that of the stack with no layer, for an unknown cause. So the zero of these shifts is unsure by about that much, and those from the blank were mostly more negative than the measured ones.", "cells": 127, "threshold_shift_V": {"mean": -0.546, "standard_error": 0.064}, "added_thickness_angstrom": {"mean": 2.714, "standard_error": 0.022}, "slab_gap_r2SCAN_plus_HSE06_opening_eV": {"mean": 3.005, "standard_error": 0.051}, "energy_per_cation_from_crystalline_oxide_eV": {"mean": -0.114, "standard_error": 0.03}, "single_cells_shifts_V": [0.77, -0.55, -0.21, -1.0, -1.18, 0.79, -1.2, -1.16, -0.91, -1.24, -2.0, -0.37, 0.12, -0.21, -1.27, -0.47, -2.39, -0.6, 0.01, -1.2, -2.25, -1.38, 0.02, 0.18, 0.54, -0.62, -1.19, -1.28, 0.1, -1.13, -0.06, 0.07, -0.79, 0.19, 0.72, -1.24, -0.87, -0.84, -0.24, 0.11, -0.01, 0.54, -0.45, -2.02, -1.28, 0.63, -0.29, 0.3, 0.36, 1.01, 0.54, -0.5, -0.59, -0.24, -0.21, -0.88, -1.4, -0.14, 1.17, -0.72, -0.98, -1.21, -1.02, -0.53, -1.4, -0.02, -1.5, -0.32, -0.73, -0.66, 0.04, 0.49, -0.42, -0.85, -0.8, -0.56, -0.62, -1.28, -1.18, -1.71, -0.43, -1.26, -2.12, -0.66, -1.53, -0.69, -1.01, -0.63, 0.43, 0.17, -1.04, -0.23, -0.75, 0.24, -1.12, -1.16, 0.5, -0.45, -0.58, -0.97, -0.78, -0.33, -1.49, -0.66, -1.56, -0.42, 0.31, -0.99, -1.04, 0.45, -0.69, -1.08, -0.94, -0.05, -0.91, 0.64, -0.12, -0.85, -0.07, -0.21, 0.2, 1.07, -0.55, -0.37, -0.5, -0.13, -1.27], "report": "Means over 127 cells, each ± its standard error. Learned potentials melted, quenched and relaxed them, and r²SCAN relaxed their middles further.\nLeft out: 1 because the gap was under 0.2 eV.\nThreshold shift from the blank: −0.55 ± 0.06 V. Single cells scatter by 0.72 V, with quartiles of −1.06, −0.59 and −0.03 V.\nThat is a dipole of −0.20 ± 0.02 D for each added cation, counted positive where the hafnia's side is positive.\nFrom the stack with no layer, the shift would be −0.28 ± 0.06 V. The check against measurements didn't settle which zero is better.\nFormal ionic charges on the same atoms, with no electronic screening, would give −1.06 ± 0.35 V from the blank.\nIn 4 of the cells, HSE06 at fixed atoms moves the shift by +0.01 ± 0.03 V. That isn't included.\nNo measured shift was compared for Ce.\nNo measured shift was compared for Pm.\nCe: effective coordination number 4.8, with Ce–O bonds of 2.22 Å. Of its oxygens, 36% also bind Si and 54% Hf. Its depths have a standard deviation of 2.3 Å.\nPm: effective coordination number 5.4, with Pm–O bonds of 2.37 Å. Of its oxygens, 49% also bind Si and 53% Hf. Its depths have a standard deviation of 2.0 Å.\nAgainst the stack with no layer, Si–O–Si bridges change by −3.0 ± 0.2 a cell, and oxygens on just one Si by +6.2 ± 0.4. Against the blank, whose HfO₂ itself opens about two bridges, they change by −1.0 ± 0.2 and +2.1 ± 0.4.\nThickness added to the stack with no layer: +2.71 ± 0.02 Å. The melt was held 2.90 Å taller, by an assumed 40.0 Å³ for each added cation with its oxygen, so this thickness mostly repeats an input.\nGap of the whole slab: 3.01 ± 0.05 eV, against 5.09 in the blank. It is r²SCAN's mean of 1.47 eV, plus the 1.53 eV that HSE06 adds in 4 of the cells.\nIn r²SCAN the highest filled state lies 94% on O, with 25% in the two unmelted outer layers. In r²SCAN the lowest empty state lies 96% on Ce, with 0% in the two unmelted outer layers. A state's shares are as our DFT code divides it among the atoms, and another division would give other shares.\nEnergy to take in a cation from CeO₂ (space group 225, relaxed in r²SCAN in VASP) and Pm₂O₃ (space group 206, relaxed in r²SCAN in VASP): −0.11 ± 0.03 eV. It includes what the fast quench leaves in the glass.\nThe learned potential is poor for open 4f shells, so it melted La in place of Pm, and only the DFT relaxation tells the two apart. There Pm is trivalent, with its 4f electrons held in the core, so their levels are left out of the gap.\nr²SCAN's root mean square force on the melted atoms was 0.38 eV/Å before it relaxed them. The largest force left in a cell has a median of 0.11 eV/Å, and is at most 1.99.", "notes_on_the_results": {"known_limit": "Where our DFT code holds a lanthanide's 4f shell in the core, it uses pslibrary's PAW files with an added f projector. That projector was set by agreement with VASP, so a repeat in VASP isn't wholly independent. "}, "run_times": ["melt and quench of 2 cells with the learned potential PET-MAD, 64 runs (165 atoms): 2,588 to 6,067 s each on 4 vCPUs (AMD EPYC, Intel Xeon).", "r²SCAN relaxation in our DFT code, 128 runs (165 atoms): 529 to 2,604 s each on 16 vCPUs (AMD EPYC, Intel Xeon).", "HSE06 single point in our DFT code, 4 runs (165 atoms): 817 to 1,322 s each on 16 vCPUs (AMD EPYC, Intel Xeon)."]}